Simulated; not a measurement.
{"formula": "MgNiPt2", "space_group": "P4/mmm", "property": "relaxed structure and formation energy", "method": {"name": "r²SCAN", "program": "our DFT code", "known_error": "On magnetic metals in our tests, it missed measured formation enthalpies by 0.08 eV per atom and volumes by 2% on average. Its competing phases and elements may have used any of our builds. Put on one zero, their energies agreed within 0.13 meV per atom in nine of ten, but about one magnetic run in fifty ended in another state."}, "notes": ["A learned potential took the relaxation's first steps, and DFT finished it. No distortion of lower symmetry was looked for, except any that an order of spins or orbitals brings, so the crystal may be unstable against one.", "The values with spin–orbit coupling rest on a further run, with no atom moved and the spins started along c. All the others leave it out. In our tests on six compounds, our DFT code and VASP differed by 0.01 eV per atom on average in the coupling's effect on the formation energy.", "The hull is built from a list of measured and predicted phases of these elements, in the same method. Most of those were relaxed by a learned potential and then loosely by DFT, which in a few left the potential's cell as it was.", "In our tests the cohesive energies of 22 transition metals missed by 0.4 eV per atom on average, and a compound carries its elements' errors in proportion.", "The states at the Fermi level are averaged over about 0.1 eV.", "The formation energy is relative to hcp Mg, ferromagnetic fcc Ni and fcc Pt.", "r²SCAN can give a metal moments that are too large, or that the real one lacks, and can choose the wrong order."], "structure": {"cell": {"a": 3.938, "c": 3.644}, "sites": [["Mg", "1a", 0, 0, 0], ["Ni", "1c", 0.5, 0.5, 0], ["Pt", "2e", 0, 0.5, 0.5]], "relaxed_in": "r²SCAN", "before_relaxation": {"source": "a calculated one from the Alexandria database", "space_group": "P4/mmm", "cell": {"a": 3.954, "c": 3.714}, "sites": [["Mg", "1a", 0, 0, 0], ["Ni", "1c", 0.5, 0.5, 0], ["Pt", "2e", 0, 0.5, 0.5]]}}, "values": {"formation_energy_eV_per_atom": -0.523, "energy_above_hull_meV_per_atom": 19, "cohesive_energy_eV_per_atom": 4.95, "band_gap_eV": 0.0, "states_at_fermi_level_per_eV_per_atom": 0.57, "unenhanced_sommerfeld_coefficient_mJ_per_K2_per_mol_of_atoms": 1.34, "density_g_per_cm3": 13.91, "volume_Å3_per_atom": 14.13, "magnetic_order": "ferromagnetic", "kind_of_order_is_decided_in_this_method": true, "net_moment_μB_per_formula_unit": 1.21, "formation_energy_with_spin_orbit_eV_per_atom": -0.5, "band_gap_with_spin_orbit_eV": 0.0, "states_at_fermi_level_with_spin_orbit_per_eV_per_atom": 0.6, "dimensions_of_bonding": 3, "is_polar": false, "nearest_neighbours_Å": {"Mg–Pt": 2.68, "Ni–Pt": 2.68}, "neighbours": {"Mg": "8 Pt at 2.68 Å and 4 Ni at 2.78 Å [cuboctahedron]", "Ni": "8 Pt at 2.68 Å and 4 Mg at 2.78 Å [cuboctahedron]", "Pt": "4 Mg at 2.68 Å, 4 Ni at 2.68 Å and 4 Pt at 2.78 Å [cuboctahedron]"}, "shortest_distances_of_other_pairs_Å": {"Mg–Mg": 3.64, "Ni–Ni": 3.64}, "lowest_mixture_of_other_formulas": [{"formula": "MgPt3", "space_group": "Pm-3m", "share_of_atoms": 0.333, "formation_energy_eV_per_atom": -0.625, "structure_is_from": "the Materials Project"}, {"formula": "MgPt", "space_group": "P4/mmm", "share_of_atoms": 0.333, "formation_energy_eV_per_atom": -0.912, "structure_is_by_analogy": true}, {"formula": "Ni3Pt", "space_group": "Pm-3m", "share_of_atoms": 0.333, "formation_energy_eV_per_atom": -0.09, "structure_is_from": "the Materials Project"}], "energy_above_that_mixture_meV_per_atom": 19}, "notes_on_the_results": {"notes": ["Another structure of this formula, one built by analogy with a form of MgMnPt₂, in space group Fm-3m, lies 95 meV per atom above the crystal."]}, "run_times": {"relaxation_and_ground_state": ["The learned potential PET-OMat, first guess at the structure, which DFT may not use (4 atoms): 9 s on 4 vCPUs (AMD EPYC).", "Our DFT code, r²SCAN single point, 14 runs: from 5 s (4 atoms, 150 k-points, spin-polarised) to 25 s (16 atoms, 196 k-points, spin-polarised, light settings) on 4 vCPUs (AMD EPYC), summing to 2.8 min.", "Our DFT code, r²SCAN single point (16 atoms, 972 k-points, spin-polarised): 35 s on 16 vCPUs (AMD EPYC).", "Our DFT code, r²SCAN relaxation (4 atoms, 640 k-points, spin-polarised, 4 steps): 14 s on 4 vCPUs (AMD EPYC).", "Our DFT code, r²SCAN relaxation, 3 runs (spin-polarised): from 14 s (4 atoms, 3,718 k-points, 5 steps) to 16 s (4 atoms, 3,888 k-points, 5 steps) on 16 vCPUs (AMD EPYC), summing to 45 s.", "Our DFT code, r²SCAN single point with band energies (4 atoms, 3,888 k-points, bands at 333 k-points, spin-polarised): 13 s on 16 vCPUs (AMD EPYC).", "Our DFT code, r²SCAN single point with density of states (4 atoms, 2,662 k-points, spin-polarised): 30 s on 4 vCPUs (AMD EPYC).", "Our DFT code, r²SCAN+SOC single point with density of states (4 atoms, 2,662 k-points): 24 s on 16 vCPUs (AMD EPYC).", "Together these used 46 vCPU-minutes."]}}